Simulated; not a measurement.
{"formula": "Cs3La3PuTe8", "space_group": "R-3m", "property": "relaxed structure and formation energy", "method": {"name": "r²SCAN+rVV10", "program": "dft", "known_error": "On compounds of Pa to Cm in our tests, with or without rVV10, it missed over 50 measured formation enthalpies by 0.07 to 0.08 eV per atom and 147 volumes by 2.2% on average."}, "notes": ["A learned potential took the relaxation's first steps, and DFT finished it. No distortion of lower symmetry was looked for, except any that an order of spins or orbitals brings, so the crystal may be unstable against one.", "The values with spin–orbit coupling rest on a further run, with no atom moved and the spins started along c. All the others leave it out. With Pa to Cm we haven't tested the coupling's effect on the formation energy against measurement, and it can differ much between functionals and between programs.", "The hull is built from a list of measured and predicted phases of these elements, in the same method. Most of those were relaxed by a learned potential and then loosely by DFT, which in a few left the potential's cell as it was.", "In our tests the cohesive energies of Th to Cm missed by up to 1 eV per atom.", "The density takes Pu's mass number as 244.", "A label such as Te1 counts that element's sites, in the structure's order.", "The formation energy is relative to bcc Cs, double hcp La, distorted δ-Pu (not its usual form, antiferromagnetic in r²SCAN+rVV10, unlike the real metal) and trigonal Te.", "Our list of phases has no other structure of this formula, so none was compared.", "A partly filled 5f shell has several states in r²SCAN, and a calculation can end in one that is up to 0.1 eV per atom above the lowest, with another gap and another ranking of the magnetic orders.", "The moments on plutonium are the spins alone, without the orbital moment, which opposes the spin and is usually as large or larger. The real moments on plutonium, and their order, may be quite different, or they may vanish. With five 5f electrons plutonium's real moment is about 1 μB at most, and with six it is zero, so a larger spin here doesn't mean a larger real moment.", "Plutonium has no stable isotope, so this crystal is radioactive.", "Its gap is called direct or indirect in the zone of the magnetic cell, which is twice as large as the crystal's primitive cell and folds its bands.", "Its band edges weren't searched for again with spin–orbit coupling, so its gap with that may be too wide. Its two gaps alone don't show whether spin–orbit coupling has inverted the bands.", "With spin–orbit coupling a gap in r²SCAN+rVV10 is usually too narrow, unless the bands are inverted, so it needn't be nearer the real one than the gap without.", "r²SCAN+rVV10 can choose the wrong magnetic order, or give one to a crystal that really has none."], "caution": "Some of these results are doubtful; see the notes after them.", "structure": {"cell": {"a": 9.29, "c": 26.961}, "sites": [["Cs", "9d", 0.5, 0, 0.5], ["La", "9e", 0.5, 0, 0], ["Pu", "3a", 0, 0, 0], ["Te", "6c", 0, 0, 0.267], ["Te", "18h", 0.1598, 0.8402, 0.0637]], "relaxed_in": "r²SCAN+rVV10", "before_relaxation": {"source": "a calculated one from the Alexandria database", "space_group": "R-3m", "cell": {"a": 9.38, "c": 27.218}, "sites": [["Cs", "9d", 0.5, 0, 0.5], ["La", "9e", 0.5, 0, 0], ["Pu", "3a", 0, 0, 0], ["Te", "6c", 0, 0, 0.2679], ["Te", "18h", 0.1597, 0.8403, 0.0626]]}}, "values": {"formation_energy_eV_per_atom": -1.598, "energy_above_hull_meV_per_atom": 57, "cohesive_energy_eV_per_atom": 4.18, "band_gap_eV": 0.47, "gap_is_direct": false, "least_direct_gap_eV": 0.53, "density_g_per_cm3": 5.14, "volume_Å3_per_atom": 44.78, "magnetic_order": "antiferromagnetic", "kind_of_order_is_decided_in_this_method": true, "net_moment_μB_per_formula_unit": 0.0, "formation_energy_with_spin_orbit_eV_per_atom": -1.599, "band_gap_with_spin_orbit_eV": 0.28, "dimensions_of_bonding": 3, "is_polar": false, "nearest_neighbours_Å": {"Pu–Te": 3.09, "La–Te": 3.22, "Cs–Te": 3.81}, "neighbours": {"Cs": "6 Te (2 at 3.81 and 4 at 3.82 Å)", "La": "6 Te (2 at 3.22 and 4 at 3.23 Å) [LaTe₆ octahedron, angles 83 to 97°]", "Pu": "6 Te at 3.09 Å [PuTe₆ octahedron]", "Te1": "3 La at 3.22 Å and 3 Cs at 3.81 Å", "Te2": "1 Pu at 3.09 Å, 2 La at 3.23 Å and 2 Cs at 3.82 Å"}, "lowest_mixture_of_other_formulas": [{"formula": "CsLaTe2", "space_group": "R-3m", "share_of_atoms": 0.8, "formation_energy_eV_per_atom": -1.759, "structure_is_by_analogy": true}, {"formula": "PuTe2", "space_group": "P4/nmm", "share_of_atoms": 0.2, "formation_energy_eV_per_atom": -1.239, "structure_is_from": "the Materials Project"}], "energy_above_that_mixture_meV_per_atom": 57}, "notes_on_the_results": {"notes": ["Through its 6 Te, La shares edges with 4 La and 2 Pu. Through its 6 Te, Pu shares edges with 6 La. That count leaves out Cs.", "In its magnetic order, a distortion strains the crystal by up to 0.2%, which is averaged out in the structure that is given.", "In r²SCAN+rVV10, a gap as narrow as this crystal's is often half the real one, or less.", "A run with spin–orbit coupling can settle in several states, so it was started both afresh and from the saved density of a run without the coupling. The two ended 3 meV per Pu atom apart, which is too close to rank. The values with the coupling are those of the start from the density, and the fresh start had a gap of 0.46 eV. These starts can't rule out a still lower state. Each run that read the density was on the DFT code, and its time includes a repeat of the run that saved it."]}, "run_times": {"relaxation_and_ground_state": ["The learned potential PET-OMat, first guess at the structure, which DFT may not use (15 atoms): 11 s on 4 vCPUs (AMD EPYC).", "r²SCAN+rVV10 single point, 3 runs (15 atoms, spin-polarised): from 2.7 min (25 k-points, light settings) to 3.8 min (16 k-points) on 4 vCPUs (Intel Xeon), summing to 9.8 min.", "r²SCAN+rVV10 single point, 6 runs (spin-polarised): from 34 s (15 atoms, 36 k-points, light settings) to 3.2 min (30 atoms, 16 k-points, light settings) on 16 vCPUs, summing to 11 min.", "r²SCAN+rVV10 relaxation, 5 runs (spin-polarised): from 2.6 min (15 atoms, 4×4×4 k-mesh, 2 steps) to 14 min (30 atoms, 18 k-points, 5 steps) on 16 vCPUs (Intel Xeon), summing to 43 min.", "r²SCAN+rVV10 single point with band energies, 3 runs (30 atoms, spin-polarised): from 2.0 min (15 k-points, bands at 12 k-points) to 22 min (30 k-points, bands at 61 k-points) on 16 vCPUs, summing to 31 min.", "r²SCAN+rVV10+SOC single point with band energies, 2 runs (30 atoms, 15 k-points, bands at 12 k-points): 28 to 44 min each on 16 vCPUs.", "Together these used 43 vCPU-hours."]}}